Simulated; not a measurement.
{"formula": "AlHCl4", "space_group": "C2/c", "property": "relaxed structure and formation energy", "method": {"name": "r²SCAN+rVV10", "program": "dft", "known_error": "On layered crystals in our tests, it missed measured formation enthalpies by 0.08 eV per atom and volumes by 1.9% on average. Its competing phases and elements may have used any of our builds. Put on one zero, their energies agreed within 0.13 meV per atom in nine of ten, but about one magnetic run in fifty ended in another state."}, "notes": ["A learned potential took the relaxation's first steps, and DFT finished it. No distortion of lower symmetry was looked for, except any that an order of spins or orbitals brings, so the crystal may be unstable against one.", "The hull is built from a list of measured and predicted phases of these elements, in the same method. Most of those were relaxed by a learned potential and then loosely by DFT, which in a few left the potential's cell as it was.", "A label such as Cl1 counts that element's sites, in the structure's order.", "The formation energy is relative to fcc Al, H₂ molecules and Cl₂ molecules.", "Our list of phases has no other structure of this formula, so none was compared.", "The gap of a halide in r²SCAN+rVV10 is typically 25 to 35% too narrow, by our tests."], "values": {"formation_energy_eV_per_atom": -1.387, "energy_above_hull_meV_per_atom": 61, "cohesive_energy_eV_per_atom": 3.27, "band_gap_eV": 5.95, "gap_is_direct": true, "least_direct_gap_eV": 5.95, "density_g_per_cm3": 2.05, "volume_Å3_per_atom": 22.96, "magnetic_order": "none", "dimensions_of_bonding": 2, "is_polar": false, "nearest_neighbours_Å": {"H–Cl": 1.56, "Al–Cl": 2.3}, "neighbours": {"Al": "6 Cl (2 at 2.30, 2 at 2.33 and 2 at 2.36 Å) [AlCl₆ octahedron, angles 85 to 93°]", "H": "2 Cl at 1.56 Å (172° apart)", "Cl1": "2 Al at 2.30 and 2.36 Å (95° apart)", "Cl2": "1 H at 1.56 Å and 1 Al at 2.33 Å"}, "shortest_distances_of_other_pairs_Å": {"Al–Al": 3.44}, "lowest_mixture_of_other_formulas": [{"formula": "AlCl3", "space_group": "C2/m", "share_of_atoms": 0.667, "formation_energy_eV_per_atom": -1.856, "structure_is_from": "the Materials Project"}, {"formula": "HCl", "space_group": "Cmc2_1", "share_of_atoms": 0.333, "formation_energy_eV_per_atom": -0.632, "structure_is_from": "the Materials Project"}], "energy_above_that_mixture_meV_per_atom": 61}, "structure": {"cell": {"a": 5.587, "b": 16.635, "c": 5.945, "beta": 94.29}, "sites": [["Al", "4e", 0, 0.0522, 0.25], ["H", "4e", 0, 0.6446, 0.25], ["Cl", "8f", 0.2291, 0.0484, 0.5875], ["Cl", "8f", 0.2481, 0.1515, 0.1196]], "relaxed_in": "r²SCAN+rVV10", "before_relaxation": {"source": "a calculated one from the Alexandria database", "space_group": "C2/c", "cell": {"a": 5.756, "b": 17.363, "c": 6.053, "beta": 95.7}, "sites": [["Al", "4e", 0, 0.0503, 0.25], ["H", "4e", 0, 0.6392, 0.25], ["Cl", "8f", 0.2227, 0.0462, 0.5909], ["Cl", "8f", 0.2455, 0.1472, 0.1326]]}}, "notes_on_the_results": {"notes": ["Through its 6 Cl, Al shares edges with 2 Al.", "The strongest bonds, judged by their lengths, form layers, and the shortest contact between those is Cl–Cl at 3.57 Å.", "No moments survive from a start with parallel spins.", "The band gap is direct, at Γ. The valence bands are as high at a point near k = (0, 0.5, 0), to within 0.01 eV. Here k is in the reciprocal axes of the conventional cell."]}, "run_times": {"relaxation_and_ground_state": ["The learned potential PET-MAD, first guess at the structure, which DFT may not use (12 atoms): 13 s on 4 vCPUs (AMD EPYC).", "r²SCAN+rVV10 single point (12 atoms, 36 k-points, spin-polarised): 13 s on 4 vCPUs (Intel Xeon).", "r²SCAN+rVV10 relaxation, 2 runs (12 atoms): 4 s (36 k-points, 7 steps) and 4 s (192 k-points, 2 steps) on 16 vCPUs (AMD EPYC).", "r²SCAN+rVV10 single point with band energies (12 atoms, 36 k-points, bands at 103 k-points): 3 s on 16 vCPUs (AMD EPYC).", "r²SCAN+rVV10 single point with band energies, 3 runs (12 atoms, 36 k-points): from 10 s (bands at 8 k-points) to 13 s (bands at 21 k-points) on 4 vCPUs (Intel Xeon), summing to 34 s.", "Together these used 6.9 vCPU-minutes."]}}